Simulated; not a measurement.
{"formula": "LaScMgSn2", "space_group": "I-4m2", "property": "Mössbauer parameters", "of": {"nucleus": "119Sn"}, "method": {"name": "r²SCAN", "program": "dft", "known_error": "In our tests its isomer shifts missed 27 measured ones by 0.12 mm/s on average, and its splittings were typically a quarter off, and too large for tin(II)."}, "notes": ["The parameters are for atoms at rest. Velocities are for the γ ray of 23.87 keV. The splitting has the sign of eQVzz, for the excited level's tabulated quadrupole moment Q of −132 mb (Stone, IAEA, INDC(NDS)-0833, 2021).", "The isomer shift is against CaSnO₃ or SnO₂, from the density at the nucleus by a straight line that is fitted to the measured shifts of 27 sites. How well it ranks similar crystals hasn't been tested.", "Spin–orbit coupling is left out, which can move the gradients at and beside Sn. In our tests it moved some heavy elements' by next to nothing, and Bi's in Bi₂Se₃ by over half."], "values": {"sites": {"Sn": {"isomer_shift_mm_per_s": 1.86, "quadrupole_splitting_mm_per_s": 1.32, "Vzz_1e21_V_per_m2": -14.6, "asymmetry": 0.75, "Vzz_axis": "at right angles to c"}}}, "structure": {"cell": {"a": 4.594, "c": 12.86}, "sites": [["La", "2a", 0, 0, 0], ["Sc", "2c", 0, 0.5, 0.25], ["Mg", "2d", 0, 0.5, 0.75], ["Sn", "4e", 0, 0, 0.3874]], "relaxed_in": "r²SCAN", "starting_structure": "a calculated one from the Alexandria database"}, "ground_state": {"method": "r²SCAN", "program": "dft", "energy_above_hull_meV_per_atom": 64, "magnetic_order": "none"}, "notes_on_the_results": {"notes": ["By Löwdin's projections, Sn's valence shell holds 1.46 s and 3.50 p electrons, of which the p orbital along the axis of Vzz holds 1.25 electrons, and the two across it 1.13 each on average. These counts move charge from anions to cations, so they compare only between sites with like neighbours, and to about 0.03 electron. In our tests an imbalance of under 0.2 electron followed the gradient poorly. In a few test crystals an s electron was worth about +3.6 mm/s of shift, and a p electron −0.4."]}, "run_times": {"this_property": ["r²SCAN single point with electric field gradients, 2 runs (5 atoms): 23 s (1,600 k-points) and 32 s (3,087 k-points) on 4 vCPUs (AMD EPYC).", "r²SCAN single point (5 atoms, 800 k-points): 18 s on 4 vCPUs (AMD EPYC).", "Together these used 4.9 vCPU-minutes."]}}